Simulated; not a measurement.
{"formula": "Na6PbI8", "space_group": "Fm-3m", "property": "electric field gradients and quadrupole couplings", "method": {"name": "r²SCAN+rVV10", "program": "dft", "known_error": "In our tests on 74 crystals, 83 quadrupole couplings of various elements lay typically 10% from the measured ones, and within 25% four times in five, though small ones can be far off."}, "notes": ["The gradients are for atoms at rest. Vzz is the tensor's principal value of largest size. A coupling is the size of eQVzz/h, for the isotope's tabulated quadrupole moment Q (Stone, IAEA, INDC(NDS)-0833, 2021). A site's number counts its element's sites in the structure's order.", "Spin–orbit coupling is left out, which can move the gradients at and beside Pb and I. In our tests it moved some heavy elements' by next to nothing, and Bi's in Bi₂Se₃ by over half.", "The remaining notes are on the crystal's structure and ground state.", "Without spin–orbit coupling, the gap in r²SCAN+rVV10 of a halide of Tl or Pb is typically about 10% too narrow.", "With spin–orbit coupling a gap in r²SCAN+rVV10 is usually too narrow, so it needn't be nearer the real one than the gap without."], "values": {"sites": {"Na": {"Vzz_1e21_V_per_m2": 0.031, "asymmetry": 0.68, "isotope": "23Na", "quadrupole_coupling_size_MHz": 0.079, "highest_NQR_line_MHz": 0.042}, "Pb": {"Vzz_1e21_V_per_m2": 0.0}, "I1": {"Vzz_1e21_V_per_m2": 0.0}, "I2": {"Vzz_1e21_V_per_m2": 8.79, "asymmetry": 0.0, "Vzz_axis": "along ⟨100⟩ (towards a neighbouring Pb)", "isotope": "127I", "quadrupole_coupling_size_MHz": 146, "highest_NQR_line_MHz": 43.9}}}, "structure": {"cell": {"a": 12.799}, "sites": [["Na", "24d", 0, 0.25, 0.25], ["Pb", "4a", 0, 0, 0], ["I", "8c", 0.25, 0.25, 0.25], ["I", "24e", 0.2524, 0, 0]], "relaxed_in": "r²SCAN+rVV10", "starting_structure": "a calculated one from the Alexandria database"}, "ground_state": {"method": "r²SCAN+rVV10", "program": "dft", "energy_above_hull_meV_per_atom": 1, "magnetic_order": "none"}, "notes_on_the_results": {"notes": ["By Löwdin's projections, I2's p orbital along the axis of Vzz holds 1.77 electrons, and the two across it 1.90 each on average. These counts move charge from anions to cations, so they compare only between sites with like neighbours, and to about 0.03 electron. In our tests an imbalance of under 0.2 electron followed the gradient poorly."]}, "run_times": {"this_property": ["r²SCAN+rVV10 single point with electric field gradients (15 atoms, 4×4×4 k-mesh): 33 s on 4 vCPUs (Intel Xeon).", "r²SCAN+rVV10 single point (15 atoms, 4×4×4 k-mesh): 31 s on 4 vCPUs (Intel Xeon).", "Together these used 4.3 vCPU-minutes."]}}